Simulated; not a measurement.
{"formula": "Na3Cu(AsO4)(CO3)", "space_group": "P2_1/m", "property": "Bader charges", "method": {"name": "r²SCAN+U (U = 3 eV on Cu), with Bader's analysis of the density", "program": "our DFT code", "known_error": "In our tests on over 100 crystals, our DFT code's and VASP's mean charges of an element differed by 0.01 e in the median, and by about 0.3 e at most, in perchlorates, where our DFT code's match a calculation with all the electrons."}, "notes": ["Sites are numbered by element in the order of the structure's list, and are given only where an element's atoms differ by 0.05 e or more.", "A Bader charge is not an oxidation state: in a salt it's usually smaller, and in an alloy it also counts how the atoms share the space.", "Our own script averages the atoms' charges, and gives any maximum of the density on a bond between two like atoms of a non-metal or metalloid to those atoms.", "The remaining notes are on the crystal's structure and ground state.", "In our tests on ten oxides and oxychlorides of divalent Cu, the gap in r²SCAN with a U missed measured ones by 0.4 eV on average, and was from 1.0 too narrow to 0.4 too wide.", "r²SCAN+U can choose the wrong magnetic order, or give one to a crystal that really has none."], "structure": {"cell": {"a": 5.176, "b": 6.604, "c": 9.151, "beta": 91.47}, "sites": [["Na", "2e", 0.2166, 0.25, 0.0879], ["Na", "4f", 0.2457, 0.4982, 0.7462], ["Cu", "2e", 0.7767, 0.25, 0.6504], ["C", "2e", 0.7131, 0.25, 0.9445], ["As", "2e", 0.3211, 0.25, 0.4219], ["O", "2e", 0.183, 0.25, 0.5839], ["O", "2e", 0.4834, 0.25, 0.8916], ["O", "2e", 0.6496, 0.25, 0.447], ["O", "2e", 0.7591, 0.25, 0.0834], ["O", "2e", 0.9101, 0.25, 0.8585], ["O", "4f", 0.2444, 0.0503, 0.3119]], "relaxed_in": "r²SCAN+U (U = 3 eV on Cu)", "starting_structure": "a calculated one from the Materials Project"}, "values": {"mean_charges_e": {"Na": 0.89, "Cu": 1.27, "C": 2.34, "As": 2.79, "O": -1.3}, "charges_of_unlike_sites_e": {"O1": -1.28, "O2": -1.35, "O3": -1.26, "O4": -1.37, "O5": -1.27, "O6": -1.27}, "mean_basin_volumes_Å3": {"Na": 8.5, "Cu": 9.8, "C": 3.5, "As": 7.8, "O": 15.7}}, "ground_state": {"method": "r²SCAN+U", "program": "our DFT code", "energy_above_hull_meV_per_atom": 0, "magnetic_order": "antiferromagnetic"}, "run_times": {"this_property": ["Our DFT code, r²SCAN+U single point with Bader charges (52 atoms, 60 k-points, spin-polarised): 2.1 min on 16 vCPUs (Intel Xeon)."]}}